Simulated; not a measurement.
{"formula": "UCo2Si2", "space_group": "I4/mmm", "property": "Bader charges", "method": {"name": "r²SCAN, with Bader's analysis of the density", "program": "our DFT code", "known_error": "In our tests on over 100 crystals, our DFT code's and VASP's mean charges of an element differed by 0.01 e in the median, and by about 0.3 e at most, in perchlorates, where our DFT code's match a calculation with all the electrons."}, "notes": ["A Bader charge is not an oxidation state: in a salt it's usually smaller, and in an alloy it also counts how the atoms share the space.", "Our own script averages the atoms' charges, and gives any maximum of the density on a bond between two like atoms of a non-metal or metalloid to those atoms.", "Electrons between the atoms, as in an electride, count as an atom's unless the density has a maximum there.", "The values leave out spin–orbit coupling.", "The remaining notes are on the crystal's structure and ground state.", "A partly filled 5f shell has several states in r²SCAN, and a calculation can end in one that is up to 0.1 eV per atom above the lowest, with another gap and another ranking of the magnetic orders. In our tests, r²SCAN's volumes for metals with moments on uranium ran from 4% too small to 7% too large.", "DFT can miss strong correlation in the 5f bands of uranium, so the real states at the Fermi level may be quite different.", "r²SCAN can give a metal moments that are too large, or that the real one lacks, and can choose the wrong order."], "caution": "The crystal's structure or ground state is in some doubt; see the notes after the results.", "structure": {"cell": {"a": 4.002, "c": 9.23}, "sites": [["U", "2a", 0, 0, 0], ["Co", "4d", 0, 0.5, 0.25], ["Si", "4e", 0, 0, 0.3697]], "relaxed_in": "r²SCAN", "starting_structure": "a calculated one from the Materials Project"}, "values": {"mean_charges_e": {"U": 1.6, "Co": -0.56, "Si": -0.24}, "mean_basin_volumes_Å3": {"U": 19.2, "Co": 13.1, "Si": 14.3}}, "ground_state": {"method": "r²SCAN", "program": "our DFT code", "energy_above_hull_meV_per_atom": 0, "magnetic_order": "ferrimagnetic"}, "notes_on_the_results": {"notes": ["The remaining notes are on the crystal's structure and ground state.", "One compound that might be among its lowest competing phases, U₆Co₃₀Si₁₉ (from the Materials Project, space group P6_3/m, with 110 atoms in its primitive cell), went uncalculated, so the energy above the hull may be too low.", "Learned potentials relaxed some other structures of this formula and put them higher, and DFT didn't calculate them, so one may still be lower.", "The ground state's moments on uranium are the spins alone, without the orbital moments that spin–orbit coupling brings. The real moments on uranium, and their order, may be quite different, and in many such metals they vanish."]}, "run_times": {"this_property": ["Our DFT code, r²SCAN single point with Bader charges (5 atoms, 1,152 k-points, spin-polarised): 64 s on 4 vCPUs (AMD EPYC)."]}}